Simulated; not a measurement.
{"formula": "Y2MnFeO6", "space_group": "P2_1/c", "property": "effective masses", "method": {"name": "r²SCAN+U without spin–orbit coupling or phonons, as the bare bands' conductivity masses, averaged over each edge's carriers at 300 K", "program": "The DFT code and BoltzTraP2 26.3.1", "known_error": "We have no test on magnets, whose masses depend strongly on the functional and the U."}, "notes": ["A carrier's mass is the harmonic mean over directions.", "The distance to the next band is the least at one k-point, among the states within 0.1 eV of the edge.", "The moments are held in their order, which a real crystal may have lost at 300 K. Another order, even of nearly the same energy, can halve or double a heavy mass.", "These masses can depend strongly on the U, and with the same U two codes differed by a quarter in one of our tests. Real carriers in such a crystal may hop as small polarons, which are left out.", "Coordinates of k are in the reciprocal axes of the conventional cell.", "The remaining notes are on the crystal's structure and ground state.", "In our tests on oxides, the gap in r²SCAN with a U missed measured ones by 0.5 eV on average, and was about as often too wide as too narrow.", "r²SCAN+U can choose the wrong magnetic order, or give one to a crystal that really has none."], "caution": "Some of these results are doubtful; see the notes after them.", "structure": {"cell": {"a": 5.284, "b": 5.718, "c": 9.114, "beta": 124.88}, "sites": [["Y", "4e", 0.2706, 0.0765, 0.751], ["Mn", "2a", 0, 0, 0], ["Fe", "2d", 0.5, 0, 0.5], ["O", "4e", 0.1308, 0.0388, 0.2431], ["O", "4e", 0.2563, 0.6813, 0.0589], ["O", "4e", 0.3597, 0.187, 0.0537]], "relaxed_in": "r²SCAN+U (U = 1.7 eV on Mn and 2.5 eV on Fe)", "starting_structure": "a calculated one from the Materials Project"}, "values": {"electron_mass_mₑ": 1.5, "electron_masses_by_direction_mₑ": {"along b": 1.0, "along a": 1.3, "normal to the ab plane": 3.2}, "electron_density_of_states_mass_mₑ": 2.1, "effective_density_of_conduction_states_at_300_K_per_cm3": 7.7e+19, "conduction_bottom_at": "zone-boundary point k = (0.5, 0.5, 0)", "distance_to_the_next_conduction_band_of_its_spin_eV": 0.63, "hole_mass_mₑ": 1.0, "hole_masses_by_direction_mₑ": {"along b": 0.66, "along a": 0.74, "normal to the ab plane": 42}, "hole_density_of_states_mass_mₑ": 2.0, "effective_density_of_valence_states_at_300_K_per_cm3": 7.2e+19, "valence_top_at": "zone-boundary point k = (0.5, 0, −0.5)", "distance_to_the_next_valence_band_of_its_spin_eV": 0.9}, "ground_state": {"method": "r²SCAN+U", "program": "dft", "energy_above_hull_meV_per_atom": 20, "magnetic_order": "antiferromagnetic"}, "notes_on_the_results": {"notes": ["The gap of these bands, 0.96 eV, is well under HSE06's, 2.27, but HSE06 can overstate the gaps of such compounds, so either may be the nearer."]}, "run_times": {"this_property": ["r²SCAN+U single point with band energies, 5 runs (20 atoms, 200 k-points, spin-polarised): from 38 s (bands at 122 k-points) to 82 s (bands at 320 k-points) on 16 vCPUs (AMD EPYC), summing to 4.7 min.", "BoltzTraP2, band interpolation and Boltzmann transport (20 atoms, 4 bands, 638 irreducible k-points): 10 s on 4 vCPUs (Intel Xeon).", "Together these used 75 vCPU-minutes."]}}